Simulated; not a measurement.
{"formula": "Nb2CoRu5B2", "space_group": "P4/mbm", "property": "orbital make-up of the electronic states", "method": {"name": "r²SCAN, with Löwdin's projections of the states", "program": "our DFT code", "known_error": "In our tests on 61 crystals, our DFT code and VASP agreed within 0.05 eV on a centre and 1 point on a share nine times in ten, but another choice of orbitals often changes a share by 10 to 60% of itself, and typically moves a centre by 0.1 eV, or by 0.3 for an early metal's d and 0.7 for a metal's p."}, "notes": ["Our DFT code projects the states on free atoms' orbitals, made orthogonal by Löwdin's method, and our own script averages over energy, so counts and shares are approximate.", "A shell's centre is the mean energy of the middle 80% of its filled states, over all its element's atoms, and its marks are the means around their 10% and 90% points. Its count includes its share of the bonds, so a formally empty shell has one too.", "Energies are from the Fermi level, and states are counted down to −12 eV, or −17 for Nb 4d and B 2p. A shell may have gaps between its marks, so its centre is a mean and needn't be a level. Weight in a distant band can pull a mark far out, and the centre too.", "Densities of states are of both spins, and are converged to about 5%, except beside narrow peaks and in dips. Those at the Fermi level are averaged over about 0.1 eV, so beside a steep edge they take in its tail.", "The rest of the states lies in shells that aren't named, such as most elements' outer s, or in no orbital, as between the atoms. Most metals' empty p shells aren't projected on, so their neighbours' counts and shares take in part of that weight.", "The remaining notes are on the crystal's structure and ground state.", "r²SCAN can give a metal moments that are too large, or that the real one lacks, and can choose the wrong order."], "structure": {"cell": {"a": 9.229, "c": 2.97}, "sites": [["Nb", "4g", 0.1765, 0.6765, 0], ["Co", "2a", 0, 0, 0], ["Ru", "2c", 0, 0.5, 0.5], ["Ru", "8j", 0.0708, 0.214, 0.5], ["B", "4g", 0.375, 0.875, 0]], "relaxed_in": "r²SCAN", "starting_structure": "a calculated one from the Alexandria database"}, "values": {"filled_shells": {"Nb 4d": {"electrons_per_atom": 4.0, "centre_eV": -2.98, "lower_mark_eV": -5.7, "upper_mark_eV": -0.7}, "Co 3d": {"electrons_per_atom": 7.4, "centre_eV": -3.63, "lower_mark_eV": -5.4, "upper_mark_eV": -1.4}, "Ru 4d": {"electrons_per_atom": 7.2, "centre_eV": -3.12, "lower_mark_eV": -5.8, "upper_mark_eV": -0.9}, "B 2p": {"electrons_per_atom": 2.5, "centre_eV": -4.57, "lower_mark_eV": -6.5, "upper_mark_eV": -1.6}}, "states_at_the_fermi_level_per_eV_per_atom": 0.49, "mean_states_per_eV_per_atom_in_ranges_from_the_fermi_level": {"−1.5 to 0 eV": 0.73, "−0.3 to 0 eV": 0.52, "0 to 0.3 eV": 0.5, "0 to 1.5 eV": 0.74}, "shares_at_the_fermi_level_percent": {"Ru 4d": 53, "Nb 4d": 27, "Co 3d": 11, "B 2p": 3, "the rest": 6}, "states_at_the_fermi_level_per_eV_per_atom_of_its_element": {"Nb 4d": 0.66, "Co 3d": 0.54, "Ru 4d": 0.51, "B 2p": 0.075}}, "ground_state": {"method": "r²SCAN", "program": "our DFT code", "energy_above_hull_meV_per_atom": 0, "magnetic_order": "ferromagnetic"}, "notes_on_the_results": {"notes": ["Within 1.5 eV of the Fermi level the density of states, per eV and atom and averaged over about 0.1 eV, is highest (1.15) at +1.25 eV. Within 1.5 eV of the Fermi level it is lowest (0.49) at the Fermi level."]}, "run_times": {"this_property": ["Our DFT code, r²SCAN single point with density of states (20 atoms, 192 k-points, 1,078-point k-mesh for the density of states, spin-polarised): 2.4 min on 16 vCPUs (Intel Xeon)."]}}